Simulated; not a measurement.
{"formula": "Yb2MgS4", "space_group": "Fd-3m", "property": "surface energy and band edges", "of": {"face": "(1 1 0)", "terminations": ["YbS1.5 (out of YbS2), with YbMgS2 at 1.93 Å beneath it as cut", "0.5 S (out of YbS2), with YbMgS2 at 1.87 Å beneath it as cut"]}, "method": {"name": "r²SCAN on a slab", "program": "dft", "known_error": "Magnets with a gap are untested, and on ten faces of other crystals ionisation energies were on average 0.8 eV too low in r²SCAN and 0.4 eV off in HSE06, and up to 1.7 and 1.1 too low."}, "notes": ["The slab was started in the crystal's magnetic order, and no other was tried at the face.", "Its f electrons can settle in other orbitals than the crystal's, which isn't checked directly. In our tests that moved a metal's surface energy by about 0.1 J/m², and made an oxide's far too high.", "The band edges given are the crystal's own.", "The surface stress is rough: in our test on one face of a metal, it went from 0.8 to 1.9 N/m with the mesh and the thickness.", "The moments are sizes, for each element's outermost atoms, however deep those lie. Each is within a sphere whose radius is about 0.4 of its atom's shortest bond, so a change in that bond at the face changes the value by that alone.", "The cut shares one plane's atoms unevenly between the two sides, and a face that ends in a whole plane can have very different values.", "The cut breaks 8.2 Yb–S (2.70 Å) and 3.5 Mg–S (2.47 Å) bonds per nm², for the two new faces together.", "The slab's two sides differ, so its energy and stress are their means, and any pair of numbers is in the order of the terminations.", "The slab's atoms weren't shaken in DFT, so any distortion that orders the orbitals at the face may have been missed. In our tests with a U on six faces whose ions have a choice of orbitals, shaking lowered two surface energies, by 12 and 23%.", "The slab is bare and stoichiometric. A learned potential (PET-OMat) chose its cut and starting positions, from which r²SCAN relaxed it, with its middle held. A reconstruction may have been missed.", "The values leave out spin–orbit coupling.", "The remaining notes are on the crystal's structure and ground state.", "r²SCAN binds trivalent Yb too weakly, by about 0.6 eV for each Yb atom beyond its usual error, and divalent YbCl₂ by 0.4, in our tests against measurement. It also puts Yb's filled 4f levels too high, which narrows the gap of a compound of divalent Yb or closes it.", "Beside the open 4f shell of trivalent Ce, Eu or Yb, the gap in r²SCAN usually opens at the 4f levels, and was 4 to 8 times too narrow in our tests on five oxides.", "r²SCAN can choose the wrong magnetic order, or give one to a crystal that really has none."], "caution": "Some of these results are doubtful; see the notes after them.", "values": {"mean_surface_energy_J_per_m2": 0.8, "ionisation_energy_eV": [5.47, 6.61], "electron_affinity_eV": [5.36, 6.5], "work_function_eV": [5.4, 6.54], "mean_tensile_surface_stress_averaged_over_directions_N_per_m": 0.4, "outer_atoms_move_out_from_slab_middle_A": [{"S": {"least": -0.07, "greatest": 0.13}, "Yb": -0.35}, {"S": -0.16}], "moment_within_spheres_of_topmost_atoms_μB": [{"Yb": 0.6}, {"Yb": 0.73}], "their_moment_within_spheres_in_the_crystal_μB": [{"Yb": 0.75}, {"Yb": 0.75}]}, "structure": {"origin_choice": 2, "cell": {"a": 11.009}, "sites": [["Yb", "16c", 0, 0, 0], ["Mg", "8b", 0.375, 0.375, 0.375], ["S", "32e", 0.2453, 0.2453, 0.2453]], "relaxed_in": "r²SCAN", "starting_structure": "a measured one from the Crystallography Open Database", "slab": {"atoms": 84, "thickness_A": 23.4, "surface_cell": {"a": 7.78, "b": 11.01, "gamma": 90.0}}}, "ground_state": {"method": "r²SCAN", "program": "dft", "energy_above_hull_meV_per_atom": 57, "magnetic_order": "antiferromagnetic", "kind_of_order_is_decided_in_this_method": false}, "notes_on_the_results": {"notes": ["Relaxing moves Mg atoms by up to 1.6 Å, so the values are of a face that has rearranged, and may no longer end as it was cut.", "The slab has no gap. That may be because its faces have states of their own or charge passes between them, but also because its d or f electrons have filled other orbitals than in the crystal, so all its values are doubtful.", "A calculation of the band edges in HSE06 failed.", "The surface stress isn't converged with thickness: a thinner slab gives 0.0 N/m.", "Another cut of this face gives 0.64 J/m², as the mean of its two sides.", "Another cut of this face gives 0.88 J/m².", "The remaining notes are on the crystal's structure and ground state.", "Learned potentials relaxed some other structures of this formula and put them higher, and DFT didn't calculate them, so one may still be lower.", "The magnetic order is undecided, since the states that were compared may fill their orbitals differently.", "The ground state's band edges weren't searched for again with spin–orbit coupling, so its gap with that may be too wide."]}, "run_times": {"this_property": ["The learned potential PET-OMat, first guess at the structure, which DFT may not use (28 atoms): 10 s on 4 vCPUs (AMD EPYC).", "The learned potential PET-OMat, screening and relaxations of candidate slabs, 4 runs: from 46 s (at most 96 atoms, 1 face) to 5.0 min (at most 170 atoms, 2 faces) on 16 vCPUs, summing to 12 min.", "r²SCAN single point, 19 runs (spin-polarised): from 62 s (28 atoms, 60 k-points) to 24 min (56 atoms, 35 k-points, cell with vacuum) on 16 vCPUs (Intel Xeon), summing to 2.4 h.", "r²SCAN single point, 7 runs (spin-polarised, cell with vacuum): from 10 min (84 atoms, 35 k-points) to 26 min (112 atoms, 28 k-points) on 32 vCPUs, summing to 2.3 h.", "r²SCAN relaxation in a fixed cell, 13 runs (spin-polarised, cell with vacuum): from 3.9 min (56 atoms, 6 k-points, 5 steps) to 39 min (84 atoms, 15 k-points, 8 steps) on 16 vCPUs, summing to 3.1 h.", "r²SCAN relaxation in a fixed cell, 2 runs (spin-polarised, cell with vacuum): 21 min (112 atoms, 15 k-points, 6 steps) and 34 min (84 atoms, 20 k-points, 19 steps) on 32 vCPUs (Intel Xeon).", "r²SCAN single point with band energies (112 atoms, 28 k-points, bands at 17 k-points, spin-polarised, cell with vacuum): 19 min on 32 vCPUs (Intel Xeon).", "r²SCAN single point with band energies (28 atoms, 18 k-points, bands at 1 k-point, spin-polarised): 38 s on 4 vCPUs (Intel Xeon).", "r²SCAN single point with band energies, 2 runs (spin-polarised): 17 s (28 atoms, 32 k-points, bands at 1 k-point) and 26 min (84 atoms, 35 k-points, bands at 14 k-points, cell with vacuum) on 16 vCPUs (Intel Xeon).", "HSE06 single point with band energies (28 atoms, 18 k-points, bands at 2 k-points, spin-polarised): 17 min on 32 vCPUs (AMD EPYC).", "HSE06 single point, with its SCF unconverged, 10 runs (56 atoms, 6 k-points, spin-polarised, cell with vacuum): 27 to 52 min each on 32 vCPUs (Intel Xeon), summing to 6.8 h.", "Together these used 437 vCPU-hours.", "These runs were for 5 cuts of its faces together."]}}